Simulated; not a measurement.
{"subject": "Diffusion of one Nb adatom at an A step (with a square microfacet) of Ag(111)", "series": ["Adatoms at an A step (with a square microfacet) of Ag(111), in which the adatom changes", "Nb adatoms at an A step (with a square microfacet) of metals' close-packed faces, in which the substrate's metal changes"], "substrate": "The cell has Ag₈₀ and one adatom, in 11.53 × 11.89 Å at 90°, and is 24.9 Å high. It was cut from the fcc crystal (a = 4.077 Å in r²SCAN+rVV10), with close-packed rows along x, and its lowest 40 atoms are held. The slab is the vicinal (3 2 2) face, whose straight steps have no kinks and lie only four or five rows apart. The clean slab was relaxed in each semilocal method, also from one random shake, which found nothing lower by over 0.02 eV. No other reconstruction was tried, whatever the real face does.", "method": {"r²SCAN+rVV10": "Plane-wave PAW in the DFT code, with a cutoff of 450 eV (the middle of a smooth one), 3 × 3 k-points centred on Γ, Gaussian smearing of 0.15 eV extrapolated to zero, and a dipole correction. Spin is collinear, with a free moment. Each site and saddle is converged to 0.03 eV/Å on DFT's own forces, and each saddle's DFT curvature along its path is negative or nearly zero, unless a doubt says otherwise. Forces had an SCF tolerance of 1e-6 eV an atom, which is looser than the default. Each energy had the default, and the program's search for lower electronic states.", "PBEsol": "Converged in the same way at its own lattice constant (-0.6%), with a cutoff of 420 eV. Its points began at r²SCAN+rVV10's, and it had no search of its own for other sites or paths.", "RPBE": "Converged in the same way at its own lattice constant (+3.3%), with a cutoff of 420 eV. Its points began at r²SCAN+rVV10's, and it had no search of its own for other sites or paths.", "search": "The learned potential PET-MAD-S v1.6.0 and then PET-OMat-S v1.0.0, corrected to this case's 46 r²SCAN+rVV10 points, proposed the structures. From 19 unlike places it found 5 sites and traced 6 paths between sites, and 2 exchanges with one surface atom, of which DFT followed the lowest if it came within about 0.6 eV of the hops. Every energy here is DFT's, but which sites a saddle joins, and the stability of each point in other directions, rest on that corrected potential.", "left_out": "The energies have no zero-point or thermal part, and no spin–orbit coupling. The cell is neutral, and the surface has no defects but those named."}, "known_errors": ["Against 5 measured barriers along steps, r²SCAN+rVV10's median error is 35% (0.27 eV), and against 10 measured Ehrlich–Schwoebel barriers it is 0.15 eV (120% of their mean size), with 0.68 eV the worst. PBEsol's are 39% and 136%, and RPBE's 30% and 98%. Always guessing the median measured value would err by 18% and 0.05 eV (44%), so both miss our marks. It was noticed afterwards that one measured descent probably counts from a trap at the step's brink. Counted so, r²SCAN+rVV10's median error falls to 0.10 eV (85%), which still misses. Real steps have kinks, at which descent can be easier. On flat faces, mostly of metals, r²SCAN+rVV10's barriers have a median error of 26% against 87 measurements, which misses our mark of 20%.", "Against 26 measured adsorption energies of metal atoms, nearly all on metals, r²SCAN+rVV10's median error is 26% (0.53 eV; always guessing the measured median gives 15%), and it binds too strongly in 21. That misses our mark of 10%.", "A harder search from other starts, begun on another potential, was made for 7 random cases of this sort (1 slower one had not ended, and may do worse). It changed none of 27 barriers by over 0.03 eV, and 1 more had a value in only one of the searches. Rearranged structures are only met by chance, and it met one over 0.1 eV below the usual search's lowest in none of those cases.", "In 4 random cases at steps, one more layer with a finer k-mesh and more vacuum changed barriers by a mean of 0.02 eV (4% of their mean size) and at most 0.05 eV, and adsorption energies by a mean of 0.01 eV (1% or less of their mean size) and at most 0.01 eV. It changed one case's Ehrlich–Schwoebel barriers by more, from +0.09 to -0.06 eV by a hop, and from -0.07 to -0.16 by exchange. Wider terraces weren't tried. "], "meanings": "An adsorption energy is from the clean slab and the free atom, and is negative where the atom binds. The terrace's hop runs along the step, between the first and second rows behind the edge's own, though here its highest saddle lies between the second and the third in r²SCAN+rVV10, PBEsol and RPBE. A barrier for descending counts from the lowest site at the brink, or from the terrace's if the brink has none. An Ehrlich–Schwoebel barrier is the descent's saddle less that of the terrace's hop. In an exchange the adatom takes the place of an atom of the edge, and pushes it out to the step's foot. Exchange on the terrace and along the foot isn't covered, though on some (100) faces it is the terrace's easier move.", "doubts": ["Some of these results are doubtful; see the notes after them."], "energies_eV": {"barrier for hopping on the terrace": {"r²SCAN+rVV10": 0.021, "PBEsol": 0.036, "RPBE": 0.041}, "barrier for hopping along the step's foot": {"r²SCAN+rVV10": 0.329, "PBEsol": 0.401, "RPBE": 0.326}, "barrier for descending by a hop": {"r²SCAN+rVV10": 0.664, "PBEsol": 0.802, "RPBE": 0.637}, "Ehrlich–Schwoebel barrier, by a hop": {"r²SCAN+rVV10": 0.683, "PBEsol": 0.811, "RPBE": 0.627}, "barrier for descending by exchange": {"r²SCAN+rVV10": 0.112, "PBEsol": 0.075, "RPBE": 0.014}, "Ehrlich–Schwoebel barrier, by exchange": {"r²SCAN+rVV10": 0.131, "PBEsol": 0.084, "RPBE": 0.003}, "energy at the step's foot, from the terrace": {"r²SCAN+rVV10": -0.871, "PBEsol": -0.99, "RPBE": -0.724}, "adsorption energy at the step's foot": {"r²SCAN+rVV10": -3.518, "PBEsol": -4.177, "RPBE": -2.976}, "adsorption energy in the rearranged structure": {"r²SCAN+rVV10": -4.014}}, "agreement_between_methods": ["The barrier for hopping along the step's foot spans 0.075 eV among these 3 methods, or 21% of their mean size.", "The adsorption energy at the step's foot spans 1.201 eV among these 3 methods, or 34% of their mean size.", "Of descent by a hop and descent by exchange, descent by exchange is lower in r²SCAN+rVV10, PBEsol and RPBE.", "They agree on the sign of each energy that more than one of them gives."], "rates_per_second": {"about": "At 25, 100, 250 and 400 °C, for crossing one copy of that saddle from the site that its barrier counts from, by transition-state theory with no tunnelling or recrossing. Every method takes r²SCAN+rVV10's prefactors, which treat the adatom alone, on a held slab, as a quantum harmonic oscillator. The prefactors haven't been checked against measurements, and an error of 0.1 eV in a barrier changes a rate 49-fold at 25 °C and 5.6-fold at 400 °C.", "hopping on the terrace": {"prefactor": "1.0e12, 1.0e12, 1.0e12, 1.0e12 (from vibrations of 0.9, 2.4 and 4.1 THz at the site, and 2.2 and 4.1 THz across the saddle)", "note": "The barrier is under 3 kT from 25 °C in r²SCAN+rVV10, PBEsol and RPBE. The motion is then no longer by separate hops, and the rate is only a scale.", "r²SCAN+rVV10": "4.4e11, 5.2e11, 6.3e11, 7.0e11", "PBEsol": "2.5e11, 3.3e11, 4.5e11, 5.4e11", "RPBE": "2.0e11, 2.8e11, 4.0e11, 4.9e11", "fastest_over_slowest": "2.2, 1.9, 1.6, 1.4"}, "hopping along the step's foot": {"prefactor": "2.6e12, 2.6e12, 2.6e12, 2.6e12 (from vibrations of 2.5, 3.3 and 3.7 THz at the site, and 2.9 and 4.0 THz across the saddle)", "r²SCAN+rVV10": "7.1e6, 9.3e7, 1.7e9, 8.9e9", "PBEsol": "4.3e5, 9.9e6, 3.5e8, 2.6e9", "RPBE": "8.0e6, 1.0e8, 1.9e9, 9.3e9", "fastest_over_slowest": "19, 10, 5.3, 3.6"}, "descending by a hop": {"prefactor": "1.8e12, 1.8e12, 1.8e12, 1.8e12 (from vibrations of 1.9, 1.9 and 4.1 THz at the site, and 2.3 and 3.7 THz across the saddle)", "r²SCAN+rVV10": "1.1e1, 1.9e3, 7.1e5, 1.9e7", "PBEsol": "4.9e-2, 2.6e1, 3.3e4, 1.7e6", "RPBE": "3.0e1, 4.4e3, 1.3e6, 3.0e7", "fastest_over_slowest": "6.2e2, 1.7e2, 39, 17"}, "descending by exchange": {"prefactor": "1.0e12, 1.0e12, 1.0e12, 1.0e12 (assumed to be that for hopping on the terrace, so these rates may be tenfold off or more)", "note": "The barrier is under 3 kT from 25 °C in PBEsol and RPBE, and from 250 °C in r²SCAN+rVV10. The motion is then no longer by separate hops, and the rate is only a scale.", "r²SCAN+rVV10": "1.3e10, 3.1e10, 8.3e10, 1.5e11", "PBEsol": "5.4e10, 9.7e10, 1.9e11, 2.7e11", "RPBE": "5.8e11, 6.5e11, 7.3e11, 7.9e11", "fastest_over_slowest": "45, 21, 8.8, 5.4"}}, "sites_and_saddles_in_r²SCAN+rVV10": {"terrace site": {"nearest_neighbours_A": "2 Ag at 2.72, 1 Ag at 3.06, 1 Ag at 3.12", "distance_beyond_the_edge's_row_A": -4.87, "height_over_the_edge's_row_A": 2.2, "most_displaced_atom_of_the_slab": "Ag, by 0.16 Å", "adatom's_Bader_charge_e": 0.57, "adatom's_Hirshfeld_moment_muB": 3.43, "cell's_moment_muB": 3.99, "change_in_the_work_function_eV": -0.48, "atoms_around_the_adatom_A": "Nb 0.00 0.00 0.00; Ag -1.55 -0.40 -2.19; Ag 1.56 -0.39 -2.19; Ag 0.01 -2.68 -1.47; Ag 0.01 2.00 -2.40; Ag -2.88 -2.78 -1.55; Ag 2.89 -2.78 -1.56"}, "saddle on the terrace": {"energy_over_the_terrace_site_eV": 0.021, "nearest_neighbours_A": "1 Ag at 2.71, 1 Ag at 2.73, 1 Ag at 2.89", "distance_beyond_the_edge's_row_A": 5.71, "height_over_the_edge's_row_A": -0.16, "most_displaced_atom_of_the_slab": "Ag, by 0.15 Å", "adatom's_Bader_charge_e": 0.57, "adatom's_Hirshfeld_moment_muB": 3.41, "cell's_moment_muB": 3.82, "change_in_the_work_function_eV": -0.46, "adatom's_rough_share_of_the_motion_along_the_path": 0.81, "atoms_around_the_adatom_A": "Nb 0.00 0.00 0.00; Ag 0.37 1.06 -2.47; Ag -1.19 -1.52 -1.93; Ag 1.75 -1.41 -1.81; Ag -2.49 0.97 -2.22; Ag 0.31 -3.82 -1.33; Ag 3.20 1.00 -2.30"}, "site at the brink": {"energy_over_the_terrace_site_eV": 0.04, "nearest_neighbours_A": "2 Ag at 2.76, 1 Ag at 2.79", "distance_beyond_the_edge's_row_A": -1.6, "height_over_the_edge's_row_A": 2.18, "most_displaced_atom_of_the_slab": "Ag, by 0.11 Å", "adatom's_Bader_charge_e": 0.54, "adatom's_Hirshfeld_moment_muB": 3.47, "cell's_moment_muB": 4.0, "change_in_the_work_function_eV": -0.53, "atoms_around_the_adatom_A": "Nb 0.00 0.00 0.00; Ag 1.49 0.44 -2.28; Ag -1.49 0.44 -2.28; Ag 0.00 -2.11 -1.83; Ag 0.00 2.81 -2.65; Ag 2.84 -1.96 -1.77; Ag -2.85 -1.96 -1.77"}, "saddle of the descent by a hop": {"energy_over_the_terrace_site_eV": 0.704, "nearest_neighbours_A": "2 Ag at 2.72", "distance_beyond_the_edge's_row_A": 1.05, "height_over_the_edge's_row_A": 1.96, "most_displaced_atom_of_the_slab": "Ag, by 0.08 Å", "adatom's_Bader_charge_e": 0.46, "adatom's_Hirshfeld_moment_muB": 3.81, "cell's_moment_muB": 4.25, "change_in_the_work_function_eV": -0.54, "adatom's_rough_share_of_the_motion_along_the_path": 0.94, "atoms_around_the_adatom_A": "Nb 0.00 0.00 0.00; Ag 1.51 0.64 -2.17; Ag -1.51 0.64 -2.17; Ag 0.00 3.02 -2.46; Ag -1.44 -1.58 -3.92; Ag 1.44 -1.58 -3.92"}, "saddle of the descent by exchange": {"energy_over_the_terrace_site_eV": 0.152, "nearest_neighbours_A": "1 Ag at 2.70, 1 Ag at 2.76, 1 Ag at 2.78, 1 Ag at 3.10", "distance_beyond_the_edge's_row_A": -0.91, "height_over_the_edge's_row_A": 1.71, "most_displaced_atom_of_the_slab": "Ag, by 1.13 Å, with its neighbours 1 Ag at 2.59, 1 Nb at 2.70, 1 Ag at 2.77, 1 Ag at 3.00 Å", "adatom's_Bader_charge_e": 0.66, "adatom's_Hirshfeld_moment_muB": 3.15, "cell's_moment_muB": 3.77, "change_in_the_work_function_eV": -0.33, "adatom's_rough_share_of_the_motion_along_the_path": 0.22, "atoms_around_the_adatom_A": "Nb 0.00 0.00 0.00; Ag -0.33 -2.30 -1.36; Ag 1.42 1.32 -1.97; Ag -1.50 1.31 -1.94; Ag 2.53 -1.17 -1.36; Ag -2.82 -1.09 -1.36"}, "site at the step's foot": {"energy_over_the_terrace_site_eV": -0.871, "nearest_neighbours_A": "2 Ag at 2.82, 1 Ag at 2.85, 2 Ag at 2.88", "distance_beyond_the_edge's_row_A": 2.53, "height_over_the_edge's_row_A": 0.0, "most_displaced_atom_of_the_slab": "Ag, by 0.09 Å", "adatom's_Bader_charge_e": 0.7, "adatom's_Hirshfeld_moment_muB": 3.05, "cell's_moment_muB": 3.59, "change_in_the_work_function_eV": -0.22, "atoms_around_the_adatom_A": "Nb 0.00 0.00 0.00; Ag 1.50 0.26 -2.37; Ag -1.50 0.26 -2.37; Ag 0.00 -2.17 -1.85; Ag 1.46 2.44 -0.46; Ag -1.46 2.44 -0.46; Ag 0.00 2.71 -2.88; Ag 2.87 -2.16 -1.82; Ag -2.87 -2.16 -1.82"}, "saddle along the step's foot": {"energy_over_the_terrace_site_eV": -0.542, "nearest_neighbours_A": "1 Ag at 2.69, 1 Ag at 2.87, 1 Ag at 2.90, 1 Ag at 2.92", "distance_beyond_the_edge's_row_A": 2.96, "height_over_the_edge's_row_A": -0.04, "most_displaced_atom_of_the_slab": "Ag, by 0.26 Å", "adatom's_Bader_charge_e": 0.65, "adatom's_Hirshfeld_moment_muB": 3.23, "cell's_moment_muB": 3.79, "change_in_the_work_function_eV": -0.26, "adatom's_rough_share_of_the_motion_along_the_path": 0.84, "atoms_around_the_adatom_A": "Nb 0.00 0.00 0.00; Ag -0.05 0.75 -2.59; Ag -0.05 2.82 -0.53; Ag 1.40 -1.74 -1.85; Ag -1.47 -1.73 -1.83; Ag 2.81 0.67 -2.28; Ag -2.91 0.68 -2.29; Ag 2.81 2.86 -0.50; Ag -2.90 2.87 -0.50"}, "rearranged structure": {"energy_over_the_terrace_site_eV": -1.367, "nearest_neighbours_A": "2 Ag at 2.86, 1 Ag at 2.87, 1 Ag at 2.88, 2 Ag at 2.90, 1 Ag at 2.91, 1 Ag at 2.92", "distance_beyond_the_edge's_row_A": 0.1, "height_over_the_edge's_row_A": 0.04, "most_displaced_atom_of_the_slab": "Ag, by 2.94 Å, with its neighbours 1 Ag at 2.74, 1 Ag at 2.79, 1 Ag at 2.82, 1 Ag at 2.83, 1 Nb at 2.86 Å", "adatom's_Bader_charge_e": 0.88, "adatom's_Hirshfeld_moment_muB": 2.47, "cell's_moment_muB": 2.92, "change_in_the_work_function_eV": -0.06, "atoms_around_the_adatom_A": "Nb 0.00 0.00 0.00; Ag -1.43 0.33 -2.45; Ag 1.53 -2.38 0.39; Ag 1.46 0.34 -2.45; Ag -0.01 -2.14 -1.93; Ag -2.90 0.11 -0.04; Ag 1.45 2.47 -0.44; Ag -1.42 2.50 -0.43; Ag 2.92 0.05 0.01; Ag -2.86 -2.11 -1.82; Ag 0.01 2.80 -2.91; Ag 2.96 -2.12 -1.92"}}, "clean_surface": {"work_function_eV": {"r²SCAN+rVV10": 4.37, "PBEsol": 4.47, "RPBE": 4.13}}, "free_atom": {"moment_muB": {"r²SCAN+rVV10": 5.0, "PBEsol": 5.0, "RPBE": 5.0}, "has_fractional_occupations_in": ["PBEsol"]}, "notes_on_the_results": {"doubts": ["The search met a structure in which the atom has gone beneath the surface, or displaced or reacted with its atoms, and which is 0.50 eV lower in r²SCAN+rVV10. So any barriers are those of a metastable adatom. In r²SCAN+rVV10 that structure is the exchange's end."]}, "run_times": ["r²SCAN+rVV10 relaxation of a bulk metal in the DFT code (1 atoms): 8 s on 8 vCPUs (AMD EPYC).", "r²SCAN+rVV10 relaxation of a clean slab (80 atoms): 582 s on 16 vCPUs (AMD EPYC).", "search for sites and paths on the learned potential PET-MAD-S v1.6.0 (81 atoms): 642 s on 8 vCPUs (AMD EPYC).", "r²SCAN+rVV10 single points that steer the search in the DFT code, 14 runs (81 atoms): 20 to 31 s each on one H100.", "search for sites and paths on the learned potential PET-OMat-S v1.0.0, corrected to the DFT points so far, 4 runs (81 atoms): 279 to 395 s each on 8 vCPUs (AMD EPYC, Intel Xeon).", "r²SCAN+rVV10 points that settle a minimum, and its search for lower states, in the DFT code, 5 runs (81 atoms): 39 to 60 s each on one H100.", "r²SCAN+rVV10 points that settle a saddle, and its search for lower states, in the DFT code, 4 runs (81 atoms): 61 to 94 s each on one H100.", "r²SCAN+rVV10 single point of a clean slab, with the search for lower states, in the DFT code (80 atoms): 479 s on 16 vCPUs (AMD EPYC).", "r²SCAN+rVV10 states of a free atom in the DFT code (1 atoms): 89 s on 8 vCPUs (AMD EPYC).", "r²SCAN+rVV10 single points for the adatom's vibrations in the DFT code, 6 runs (81 atoms): 53 to 64 s each on one H100.", "PBEsol relaxation of a bulk metal in the DFT code (1 atoms): 8 s on 8 vCPUs (AMD EPYC).", "PBEsol relaxation of a clean slab, 2 runs (80 atoms): 45 to 281 s each on 16 vCPUs (AMD EPYC).", "PBEsol single point of a clean slab, with the search for lower states, in the DFT code (80 atoms): 314 s on 16 vCPUs (AMD EPYC).", "PBEsol states of a free atom in the DFT code (1 atoms): 28 s on 8 vCPUs (AMD EPYC).", "PBEsol points that settle a minimum, and its search for lower states, in the DFT code, 3 runs (81 atoms): 40 to 41 s each on one H100.", "PBEsol points that settle a saddle, and its search for lower states, in the DFT code, 4 runs (81 atoms): 45 to 63 s each on one H100.", "RPBE relaxation of a bulk metal in the DFT code (1 atoms): 8 s on 8 vCPUs (AMD EPYC).", "RPBE relaxation of a clean slab, 2 runs (80 atoms): 29 to 292 s each on 16 vCPUs (AMD EPYC).", "RPBE single point of a clean slab, with the search for lower states, in the DFT code (80 atoms): 360 s on 16 vCPUs (AMD EPYC).", "RPBE states of a free atom in the DFT code (1 atoms): 17 s on 8 vCPUs (AMD EPYC).", "RPBE points that settle a minimum, and its search for lower states, in the DFT code, 3 runs (81 atoms): 38 to 43 s each on one H100.", "RPBE points that settle a saddle, and its search for lower states, in the DFT code, 4 runs (81 atoms): 41 to 67 s each on one H100."]}